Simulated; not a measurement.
{"formula": "RbAgB2Cl8", "space_group": "R-3", "property": "refractive index and optical absorption", "method": {"name": "r²SCAN+rVV10 by independent particles, moved to HSE06's gap, without excitons, local fields, phonons or spin–orbit coupling", "program": "dft", "known_error": "In our tests on 54 crystals with direct gaps over 1.2 eV, it missed the refractive index measured below the gap by 3% on average, while Abbe numbers were about a quarter too high, and absorption near the edge was often only half the measured."}, "notes": ["The onsets rest on HSE06's gap, which is too narrow in such halides, and leave out excitons, which lower a real edge and so take back part of that error. In our tests on five, that gap lay from 1.5 eV under the measured edge of absorption to 0.3 above it.", "Coordinates of k are in the reciprocal axes of the conventional cell.", "The remaining notes are on the crystal's structure and ground state.", "r²SCAN+rVV10 puts Cu's and Ag's filled d levels too high, so such a compound's gap is typically 1 to 2 eV too narrow, and can close."], "caution": "Some of these results are doubtful; see the notes after them.", "structure": {"cell": {"a": 6.014, "c": 26.305}, "sites": [["Rb", "3a", 0, 0, 0], ["Ag", "3b", 0, 0, 0.5], ["B", "6c", 0, 0, 0.2515], ["Cl", "6c", 0, 0, 0.3219], ["Cl", "18f", 0.0209, 0.303, 0.7716]], "relaxed_in": "r²SCAN+rVV10", "starting_structure": "a calculated one from the Alexandria database"}, "values": {"refractive_index_at_long_wavelengths": 1.75, "electronic_permittivity": 3.06, "refractive_index_at_589_nm": 1.77, "birefringence_at_long_wavelengths": 0.004, "birefringence_at_589_nm": 0.004, "abbe_number": 51, "onset_of_direct_absorption_at_1_per_μm_eV": 6.14, "onset_above_band_gap_eV": 0.39, "onset_of_direct_absorption_at_10_per_μm_eV": 6.98, "direct_absorption_at_589_nm_per_μm": 0, "efficiency_of_an_ideal_solar_cell_0.5_μm_thick_by_direct_absorption_percent": 0.0}, "ground_state": {"method": "r²SCAN+rVV10", "program": "dft", "energy_above_hull_meV_per_atom": 8, "magnetic_order": "none"}, "notes_on_the_results": {"notes": ["Every transition is moved up by 1.13 eV, which makes the least direct gap 5.92 eV, as in HSE06. The band gap in HSE06 is 5.75 eV, and without phonons nothing is absorbed between the two.", "The transition across r²SCAN+rVV10's least direct gap, at the zone-boundary point k = (0, 0.5, 1), is forbidden or nearly so: its Kane energy 2|p|²/m is under 0.01 eV. The first transition at that point whose mean Kane energy is 1 eV or more lies 1.19 eV higher.", "Some polarisation reaches 1 per μm at 6.01 eV, but from 6.37 to 6.73 eV none does, and only at 6.77 eV do they all. By axis, it is first reached at 6.01 eV across c and 6.77 eV along c. In between, the strongest absorption falls back to 0.00 per μm, at 6.53 eV.", "Up to 13 eV, the mean ε₂, smoothed by 0.1 eV, has peaks of 1.8 at 7.2 eV, 4.7 at 10.7 eV and 5.4 at 12.3 eV.", "A weaker band lies below the main absorption, and the onset at 1 per μm may be either's."]}, "run_times": {"this_property": ["HSE06 single point with band energies (12 atoms, 25 k-points, bands at 4 k-points): 7 s on 16 vCPUs (AMD EPYC).", "r²SCAN+rVV10 single point with independent-particle optics (12 atoms, 81 k-points, 97 bands, k·p interpolation between the k-points): 41 s on 4 vCPUs (Intel Xeon).", "r²SCAN+rVV10 single point with independent-particle optics (12 atoms, 81 k-points, 1 k-point for the optics, 30 empty bands): 32 s on 4 vCPUs (Intel Xeon).", "Together these used 6.7 vCPU-minutes."]}}